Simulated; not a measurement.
{"formula": "Sr6YMn(BO3)6", "space_group": "P-1", "property": "magnetic ordering temperature, exchange couplings and magnons", "method": {"name": "r²SCAN+U (U = 1.7 eV on Mn) fit to collinear orders' energies, with a classical Monte Carlo", "program": "The DFT code and UppASD 6.0.2", "known_error": "On oxides and fluorides with a U it was mostly too low, and came within a quarter of the measured ordering temperature for 7 of 9 in our first test but only 1 of 11 in a second, where it gave 0.1 to 2 times the measured one, and it was far too high for a ferromagnetic iodide."}, "notes": ["These values belong to the calculated collinear order, which may well not be the real one, and another order would have others.", "The couplings are from the energies of collinear orders, with the relaxed crystal held. 14 runs were made, in cells of up to 64 atoms. The k-meshes have 12 to 18 points.", "The model leaves out anisotropy, which can hold a collinear order against a small gain.", "The Curie–Weiss temperature is much rougher than an ordering temperature, and can have the wrong sign where couplings compete.", "A coupling's neighbours are the number of such pairs that an atom of its first site has, on average.", "With the same couplings, quantum spins S would have mean-field and Curie–Weiss temperatures (S + 1)/S times as large as these classical ones.", "With a U the couplings and magnons may still be too strong. Classical spins order too low, which can hide that in the temperature.", "The remaining notes are on the crystal's structure and ground state.", "In our tests on oxides, the gap in r²SCAN with a U missed measured ones by 0.5 eV on average, and was about as often too wide as too narrow.", "r²SCAN+U can choose the wrong magnetic order, or give one to a crystal that really has none.", "With a U, an order of the d orbitals can distort a crystal far more than it really does."], "caution": "Some of these results are doubtful; see the notes after them.", "values": {"curie_temperature_K": null, "mean_field_temperature_K": null, "curie_weiss_temperature_K": -0.7, "model_keeps_the_order": false, "magnon_bandwidth_meV": null, "mean_spins_with_what_they_induce_μB": {"Mn": 4.0}, "chief_couplings": [{"pair": "Mn–Mn", "distance_Å": 7.63, "neighbours": 2, "J_meV": -0.02}, {"pair": "Mn–Mn", "distance_Å": 7.79, "neighbours": 2, "J_meV": -0.07}, {"pair": "Mn–Mn", "distance_Å": 9.31, "neighbours": 2, "J_meV": 0.0}]}, "structure": {"cell": {"a": 7.629, "b": 7.636, "c": 7.786, "alpha": 104.65, "beta": 105.67, "gamma": 105.36}, "sites": [["Sr", "2i", 0.1649, 0.2639, 0.6536], ["Sr", "2i", 0.2703, 0.6494, 0.1625], ["Sr", "2i", 0.3487, 0.8311, 0.7356], ["Y", "1a", 0, 0, 0], ["Mn", "1h", 0.5, 0.5, 0.5], ["B", "2i", 0.0518, 0.3743, 0.2978], ["B", "2i", 0.2968, 0.0498, 0.3782], ["B", "2i", 0.3793, 0.2985, 0.0398], ["O", "2i", 0.0079, 0.819, 0.7219], ["O", "2i", 0.0679, 0.5524, 0.8009], ["O", "2i", 0.183, 0.2779, 0.985], ["O", "2i", 0.2015, 0.9302, 0.4527], ["O", "2i", 0.2344, 0.5003, 0.4315], ["O", "2i", 0.2786, 0.9899, 0.1892], ["O", "2i", 0.4284, 0.2346, 0.4993], ["O", "2i", 0.442, 0.1862, 0.9215], ["O", "2i", 0.4926, 0.5627, 0.7892]], "relaxed_in": "r²SCAN+U (U = 1.7 eV on Mn)", "starting_structure": "a calculated one from the Materials Cloud three-dimensional crystals database, as copied in the data set Massive Atomic Diversity"}, "ground_state": {"method": "r²SCAN+U", "program": "dft", "energy_above_hull_meV_per_atom": 0, "magnetic_order": "ferromagnetic", "kind_of_order_is_decided_in_this_method": false}, "notes_on_the_results": {"notes": ["They are fitted to E = −Σ J e·e over pairs of unit vectors, so a positive J favours parallel spins. There are 6 couplings, out to 9.3 Å, which take in those of longer bonds. Of the couplings, 3 are too small to tell from none, and taken as none. The fit misses the energies by 0.00 meV per spin, where those energies span 0.19 meV per spin. One of the orders lies 0.19 meV per spin below the calculated order.", "All of one atom's couplings add up to: Mn −0.18 meV.", "Cooled in UppASD, the model ends in a spiral or canted state, 0.19 meV per spin below this order. In that state the Mn–Mn pairs at 7.63 Å that are parallel in this order have a mean cosine of −1.00, and the Mn–Mn pairs at 7.79 Å that are parallel in this order have a mean cosine of −1.00.", "In a classical Monte Carlo (UppASD) the cooled state orders at 0.29 K, against 0.76 K in mean field. Since that state isn't the collinear order that was calculated, neither of its temperatures is given as a value. Its layers or chains are hardly coupled, or their couplings cancel, and a lone layer or chain of such spins never quite orders. So the Monte Carlo's figure is only an estimate: the temperature at which the order spreads across the finite sample that was simulated, or across one of its layers. Whether and where the real crystal orders would depend on its anisotropy and on quantum fluctuations, which are left out.", "The remaining notes are on the crystal's structure and ground state.", "The crystal's relaxation began in space group R-3 with 32 atoms in the primitive cell, and didn't keep that symmetry.", "The magnetic order is undecided, since the lowest states are too close to rank with confidence. The spins lie 7.6 Å or more apart and hardly couple, so they would be paramagnetic at all but the lowest temperatures.", "The gap depends on the order: in r²SCAN+U and on the same k-points, another state, with opposed spins and no net moment, has a gap that is 0.07 eV wider."]}, "run_times": {"this_property": ["r²SCAN+U single point, 14 runs (64 atoms, spin-polarised): from 32 s (12 k-points) to 1.8 min (18 k-points) on 16 vCPUs, summing to 13 min.", "UppASD, classical Heisenberg Monte Carlo temperature scan with the model's ground state (1 spin and 3 couplings per cell, supercells of some thousands of spins): 28 s on 16 vCPUs (AMD EPYC).", "Together these used 3.5 vCPU-hours."]}}